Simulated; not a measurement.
{"material": "ZrRu₂ on CdS(10-10)", "family": "metallic compounds on III–V and II–VI semiconductors", "design": {"semiconductor": "CdS", "face": "(10-10)", "contact": "ZrRu2"}, "name": "ZrRu₂ on CdS(10-10)", "semiconductor": "CdS", "semiconductor_face": "(10-10)", "contact": "ZrRu2", "contact_structure": "relaxed from COD 1539261", "contact_space_group": "P6_3/mmc", "spin": "none, so any magnetic order is left out", "terminating_element": null, "segregated_element": null, "method": "Periodic cells of alternating semiconductor and contact, each with two interfaces and its own orientation of the contact, which takes the strain. The learned potential PET-MAD chose each cell's endings and arrangement. Our DFT code then relaxed all but the semiconductor's middle in r²SCAN (PAW, 480 eV). A barrier joins r²SCAN's Fermi level to the bulk's HSE06 band edges through the electrostatic potential in that middle, with spin–orbit coupling in the valence edge. It and the interface energy are means of the cell's two interfaces. The interface energy is against the bulk semiconductor and the strained contact, whose strain energy is the learned potential's, at the chemical potentials given, which are in the middle of any range that is left free, and against the pure element for any added atoms. That with no reservoir has each cell at the potentials that favour it least, of those that the two crystals allow. A relaxation has settled once its forces are under 0.12 eV/Å and the next step promises under 0.03 eV, or once they are under 0.35 eV/Å and two steps have gained under 0.03 eV.", "check_against_measurements": {"summary": "This method failed its comparison with measurements on such contacts. Against 47 published barriers of cleanly laid contacts on III–V crystals, nearly all pure metals and two on an antimony-covered face, it was 0.30 eV off (root mean square), and 0.19 eV too low on average. The difference between two contacts on one crystal was 0.22 eV off, which is worse than the 0.17 eV of predicting none, though the difference between two semiconductors under one metal did beat that. These compounds, the ordered alloys and interface energies are unchecked. So these values are this method's, and aren't known to be a real contact's.", "properties": {}}, "notes": ["with one cell, the barrier is that of the arrangement found, and another search could give a different one", "every interface is clean and at 0 K; the search lets the outer 3 to 4 Å of each crystal mix, which for a reactive metal can take up most or all of the contact, as that may be only 11 Å thick", "the search is short and can miss the lowest arrangement, and the barriers have no image lowering or band bending", "the k-mesh is shifted to leave out the zone's centre, so states at a band's very edge aren't sampled; a negative barrier means that the Fermi level lies in the band, and its size is rough", "VASP supplied the band edges' small steps from the k-mesh to the true extrema, and the spin–orbit shift", "the comparison with measurements above has no II–VI crystal; in a separate one, electron barriers on ZnS, ZnTe and CdTe were nearly 0.4 eV too low"], "caution": "Some of these results are doubtful; see the notes after them.", "electron_barrier_eV": 0.05, "hole_barrier_eV": 2.11, "hse06_band_gap_eV": 2.16, "interface_energy_J_per_m2": 0.19, "interface_energy_with_no_reservoir_J_per_m2": 0.9, "values_are": "means over the cells", "cells_without_a_result": 0, "barrier_standard_error_eV": 0.18, "barrier_standard_error_is": "from the difference between a cell's two interfaces", "chemical_potentials_against_the_elements_eV": {"Cd": -0.81, "S": -0.81, "Zr": -0.61, "Ru": -0.3}, "cells": [{"contact_face": "(0001)", "contact_strains_percent": [5.5, -6.3], "area_angstrom2": 113.1, "formula": "Cd51Ru85S57Zr51", "electron_barrier_eV": 0.05, "hole_barrier_eV": 2.11, "interface_energy_J_per_m2": 0.19, "rough_electron_barriers_at_the_semiconductors_upper_and_lower_faces_from_the_field_in_its_middle_eV": [0.23, -0.12], "depth_of_the_deepest_atom_whose_bonding_differs_from_the_bulks_angstrom": 4.1, "k_mesh": [4, 2, 1], "largest_force_eV_per_angstrom": 0.095, "relaxation_settled": true, "thickest_mixed_layer_angstrom": 1.3, "contact_atoms": 136, "contact_atoms_over_3.6_angstrom_from_the_semiconductors": 104, "structure_from_the_learned_potential": {"lattice_angstrom": [[-8.341, 0.0, 0.0], [-4.17, -13.555, 0.0], [-2.735, 2.235, 43.775]], "species": ["Ru", "Ru", "Ru", "Ru", "Ru", "Ru", "Ru", "Ru", "Ru", "Ru", "Ru", "Ru", "Ru", "Ru", "Ru", "Zr", "Zr", "Zr", "Zr", "Zr", "Ru", "Ru", "Ru", "Ru", "Ru", "Zr", "Zr", "Zr", "Zr", "Zr", "S", "S", "S", "S", "S", "S", "S", "Cd", "Cd", "Cd", "Cd", "S", "Cd", "S", "S", "S", "S", "Cd", "Cd", "Cd", "Cd", "S", "Cd", "S", "Cd", "S", "Cd", "S", "Cd", "S", "Cd", "S", "Cd", "S", "Cd", "S", "Cd", "S", "Cd", "S", "Cd", "S", "Cd", "S", "Cd", "S", "Cd", "S", "Cd", "S", "Cd", "S", "Cd", "S", "Cd", "S", "Cd", "S", "Cd", "S", "Cd", "S", "Cd", "S", "Cd", "S", "Cd", "S", "Cd", "S", "Cd", "S", "Cd", "S", "Cd", "S", "Cd", "S", "Cd", "S", "Cd", "S", "Cd", "S", "Cd", "Cd", "S", "S", "Cd", "S", "Cd", "S", "S", "Cd", "Cd", "S", "S", "S", "S", "Cd", "Cd", "Zr", "Cd", "Cd", "Cd", "S", "S", "S", "S", "Zr", "Zr", "Zr", "Zr", "Zr", "Ru", "Ru", "Ru", "Ru", "Ru", "Zr", "Zr", "Zr", "Zr", "Zr", "Ru", "Ru", "Ru", "Ru", "Ru", "Ru", "Ru", "Ru", "Ru", "Ru", "Ru", "Ru", "Ru", "Ru", "Ru", "Zr", "Zr", "Zr", "Zr", "Zr", "Ru", "Ru", "Ru", "Ru", "Ru", "Zr", "Zr", "Zr", "Zr", "Zr", "Ru", "Ru", "Ru", "Ru", "Ru", "Ru", "Ru", "Ru", "Ru", "Ru", "Ru", "Ru", "Ru", "Ru", "Ru", "Zr", "Zr", "Zr", "Zr", "Zr", "Ru", "Ru", "Ru", "Ru", "Ru", "Zr", "Zr", "Zr", "Zr", "Zr", "Ru", "Ru", "Ru", "Ru", "Ru", "Ru", "Ru", "Ru", "Ru", "Ru", "Ru", "Ru", "Ru", "Ru", "Ru", "Zr", "Zr", "Zr", "Zr", "Zr", "Ru", "Ru", "Ru", "Ru", "Ru", "Zr", "Zr", "Zr", "Zr", "Zr"], "cartesian_positions_angstrom": [[-9.743, -10.116, -14.938], [-7.692, -11.464, -14.889], [-5.528, -1.998, -14.886], [-7.714, -8.775, -14.844], [-7.647, -3.415, -14.806], [-3.506, -3.363, -14.751], [-3.559, -8.796, -14.82], [-3.539, -11.496, -14.823], [-7.719, -6.11, -14.765], [-3.556, -6.048, -14.733], [-5.539, -12.86, -14.744], [-5.587, -7.432, -14.734], [-9.741, -4.745, -14.653], [-7.706, -0.716, -14.69], [-3.496, -0.584, -14.686], [-9.802, -12.781, -13.401], [-9.871, -7.485, -13.293], [-5.647, -4.672, -13.24], [-5.562, -10.158, -13.242], [-1.261, -2.21, -13.134], [-11.096, -10.201, -12.662], [-7.122, -7.581, -12.573], [-6.891, -2.165, -12.557], [-7.035, -12.458, -12.551], [-2.929, -4.659, -12.47], [-4.156, -1.888, -12.307], [-8.501, -10.109, -12.282], [-4.357, -7.321, -12.062], [-8.514, -5.014, -11.989], [-4.155, -12.994, -11.902], [-2.171, -0.699, -11.201], [-5.935, -0.422, -11.181], [-4.315, -9.572, -11.028], [-2.186, -6.408, -10.88], [-6.308, -5.993, -10.915], [-8.31, -2.889, -10.777], [-7.715, -11.518, -10.386], [-5.625, -3.422, -10.208], [-6.836, -8.963, -10.127], [-2.629, -3.372, -10.042], [-10.441, -10.948, -10.068], [-4.068, -12.618, -9.465], [-6.166, -13.342, -7.981], [-10.351, -9.44, -7.965], [-6.208, -2.635, -7.856], [-2.074, -2.416, -7.811], [-6.256, -9.223, -7.705], [-6.446, -0.076, -7.799], [-10.431, -6.921, -8.122], [-6.258, -6.772, -7.303], [-4.075, -10.119, -6.638], [-4.215, -12.625, -6.42], [-8.342, -10.246, -6.585], [-8.387, -12.795, -6.76], [-8.348, -3.333, -6.638], [-8.494, -5.913, -6.716], [-4.112, -3.296, -6.59], [-4.02, -5.901, -6.73], [-8.341, -6.774, -4.214], [-8.341, -9.329, -4.214], [-4.17, -6.774, -4.214], [-4.17, -9.329, -4.214], [-8.341, -13.552, -4.214], [-4.17, -2.551, -4.214], [-4.17, -13.552, -4.214], [-8.341, -2.551, -4.214], [-10.426, -10.163, -3.01], [-10.426, -12.718, -3.01], [-6.256, -10.163, -3.01], [-6.256, -12.718, -3.01], [-6.256, -3.386, -3.01], [-6.256, -5.94, -3.01], [-2.085, -3.386, -3.01], [-2.085, -5.94, -3.01], [-6.256, -6.774, -0.602], [-6.256, -9.329, -0.602], [-2.085, -6.774, -0.602], [-10.426, -9.329, -0.602], [-6.256, -13.552, -0.602], [-2.085, -2.551, -0.602], [-10.426, -13.552, -0.602], [-6.256, -2.551, -0.602], [-8.341, -10.163, 0.602], [-8.341, -12.718, 0.602], [-4.17, -10.163, 0.602], [-4.17, -12.718, 0.602], [-4.17, -3.386, 0.602], [-4.17, -5.94, 0.602], [-8.341, -3.386, 0.602], [-8.341, -5.94, 0.602], [-4.17, -6.774, 3.01], [-4.17, -9.329, 3.01], [-8.341, -6.774, 3.01], [-8.341, -9.329, 3.01], [-4.17, -13.552, 3.01], [-8.341, -2.551, 3.01], [-8.341, -13.552, 3.01], [-4.17, -2.551, 3.01], [-6.256, -10.163, 4.214], [-6.256, -12.718, 4.214], [-10.426, -10.163, 4.214], [-10.426, -12.718, 4.214], [-2.085, -3.386, 4.214], [-2.085, -5.94, 4.214], [-6.256, -3.386, 4.214], [-6.256, -5.94, 4.214], [-2.153, -6.834, 6.537], [-10.417, -9.389, 6.673], [-6.186, -6.746, 6.615], [-6.124, -9.329, 6.632], [-10.511, -13.534, 6.648], [-6.317, -2.534, 6.61], [-6.233, -13.513, 6.647], [-2.079, -2.507, 6.594], [-4.184, -3.564, 7.556], [-4.135, -10.38, 7.804], [-8.375, -12.611, 7.727], [-4.121, -6.022, 7.749], [-8.242, -10.082, 7.725], [-8.394, -5.889, 7.76], [-8.389, -3.312, 7.829], [-4.211, -12.901, 8.156], [-4.179, -2.33, 9.812], [-8.905, -6.686, 10.005], [-8.311, -13.269, 10.171], [-7.791, -9.001, 10.182], [-3.878, -9.98, 10.382], [-8.366, -2.552, 10.36], [-4.78, -5.477, 10.703], [-4.444, -13.023, 10.82], [-9.824, -10.534, 11.19], [-6.07, -3.417, 11.149], [-5.249, -7.971, 11.237], [-2.521, -3.636, 11.28], [-6.997, -11.073, 11.7], [-7.869, -5.386, 12.048], [-2.189, -6.985, 12.146], [-6.179, -0.887, 12.214], [-2.318, -1.12, 12.432], [-8.073, -8.012, 12.955], [-4.056, -10.512, 12.981], [-8.496, -2.499, 13.138], [-4.216, -5.571, 13.157], [-8.394, -13.161, 13.276], [-5.438, -12.847, 13.522], [-9.805, -5.082, 13.506], [-5.736, -2.747, 13.674], [-9.638, -10.672, 13.812], [-5.624, -8.129, 13.868], [-11.237, -13.314, 14.367], [-2.64, -8.057, 14.429], [-3.005, -2.672, 14.366], [-6.996, -5.182, 14.428], [-6.873, -10.574, 14.604], [-0.762, -1.092, 15.723], [-9.053, -6.543, 15.819], [-7.013, -13.361, 15.855], [-9.093, -3.846, 15.827], [-4.875, -6.606, 15.891], [-2.876, -5.242, 15.843], [-4.92, -1.155, 15.862], [-11.164, -10.654, 15.936], [-9.006, -9.298, 16.013], [-4.961, -3.896, 15.952], [-7.077, -2.449, 15.973], [-4.871, -11.957, 16.002], [-9.039, -12.01, 16.032], [-7.039, -7.897, 16.068], [-4.829, -9.268, 16.088], [-7.014, -5.181, 17.529], [-2.826, -2.494, 17.468], [-11.172, -13.334, 17.519], [-6.967, -10.663, 17.654], [-2.775, -7.884, 17.546], [-5.542, -7.857, 18.158], [-9.754, -5.187, 18.041], [-5.579, -2.489, 18.099], [-5.575, -13.366, 18.08], [-9.735, -10.624, 18.155], [-4.171, -5.186, 18.675], [-8.359, -2.477, 18.652], [-8.344, -13.383, 18.668], [-4.124, -10.598, 18.729], [-8.318, -7.902, 18.714], [-8.288, -5.182, 20.251], [-4.115, -2.486, 20.295], [-12.452, -13.335, 20.252], [-8.27, -10.621, 20.324], [-4.091, -7.894, 20.32], [-6.264, -6.536, 20.32], [-2.104, -3.846, 20.237], [-6.268, -1.131, 20.287], [-6.262, -11.997, 20.254], [-10.426, -9.266, 20.314], [-6.266, -3.845, 20.267], [-2.093, -1.153, 20.291], [-10.422, -11.995, 20.32], [-6.248, -9.261, 20.29], [-2.078, -6.558, 20.254], [-4.16, -5.186, 21.858], [-8.342, -2.488, 21.846], [-8.328, -13.333, 21.858], [-4.175, -10.638, 21.879], [-8.336, -7.896, 21.869], [-5.573, -7.905, 22.46], [-9.752, -5.176, 22.438], [-5.583, -2.489, 22.468], [-5.567, -13.345, 22.452], [-9.747, -10.623, 22.478], [-6.986, -5.178, 23.044], [-2.817, -2.486, 23.055], [-11.152, -13.345, 23.048], [-6.99, -10.618, 23.052], [-2.812, -7.914, 23.028], [-4.902, -3.851, 24.649], [-0.721, -1.127, 24.641], [-9.062, -11.996, 24.629], [-4.904, -9.272, 24.617], [-9.073, -6.548, 24.611], [-4.899, -6.55, 24.609], [-9.059, -3.835, 24.618], [-4.883, -1.14, 24.647], [-4.892, -11.972, 24.625], [-9.057, -9.282, 24.661], [-2.878, -5.185, 24.633], [-7.044, -2.482, 24.672], [-7.05, -13.331, 24.613], [-11.217, -10.623, 24.645], [-7.068, -7.904, 24.595], [-7.004, -5.201, 26.229], [-2.819, -2.465, 26.246], [-11.137, -13.334, 26.216], [-6.991, -10.641, 26.234], [-2.83, -7.892, 26.161], [-5.617, -7.912, 26.751], [-9.748, -5.176, 26.798], [-5.559, -2.485, 26.842], [-5.602, -13.328, 26.802], [-9.723, -10.643, 26.813], [-4.189, -5.167, 27.364], [-8.328, -2.498, 27.395], [-8.341, -13.335, 27.466], [-4.157, -10.633, 27.32], [-8.354, -7.901, 27.368]]}, "structure_relaxed_in_r2scan": {"lattice_angstrom": [[-8.341, 0.0, 0.0], [-4.17, -13.555, 0.0], [-2.789, 2.239, 43.728]], "species": ["Ru", "Ru", "Ru", "Ru", "Ru", "Ru", "Ru", "Ru", "Ru", "Ru", "Ru", "Ru", "Ru", "Ru", "Ru", "Zr", "Zr", "Zr", "Zr", "Zr", "Ru", "Ru", "Ru", "Ru", "Ru", "Zr", "Zr", "Zr", "Zr", "Zr", "S", "S", "S", "S", "S", "S", "S", "Cd", "Cd", "Cd", "Cd", "S", "Cd", "S", "S", "S", "S", "Cd", "Cd", "Cd", "Cd", "S", "Cd", "S", "Cd", "S", "Cd", "S", "Cd", "S", "Cd", "S", "Cd", "S", "Cd", "S", "Cd", "S", "Cd", "S", "Cd", "S", "Cd", "S", "Cd", "S", "Cd", "S", "Cd", "S", "Cd", "S", "Cd", "S", "Cd", "S", "Cd", "S", "Cd", "S", "Cd", "S", "Cd", "S", "Cd", "S", "Cd", "S", "Cd", "S", "Cd", "S", "Cd", "S", "Cd", "S", "Cd", "S", "Cd", "S", "Cd", "S", "Cd", "S", "Cd", "Cd", "S", "S", "Cd", "S", "Cd", "S", "S", "Cd", "Cd", "S", "S", "S", "S", "Cd", "Cd", "Zr", "Cd", "Cd", "Cd", "S", "S", "S", "S", "Zr", "Zr", "Zr", "Zr", "Zr", "Ru", "Ru", "Ru", "Ru", "Ru", "Zr", "Zr", "Zr", "Zr", "Zr", "Ru", "Ru", "Ru", "Ru", "Ru", "Ru", "Ru", "Ru", "Ru", "Ru", "Ru", "Ru", "Ru", "Ru", "Ru", "Zr", "Zr", "Zr", "Zr", "Zr", "Ru", "Ru", "Ru", "Ru", "Ru", "Zr", "Zr", "Zr", "Zr", "Zr", "Ru", "Ru", "Ru", "Ru", "Ru", "Ru", "Ru", "Ru", "Ru", "Ru", "Ru", "Ru", "Ru", "Ru", "Ru", "Zr", "Zr", "Zr", "Zr", "Zr", "Ru", "Ru", "Ru", "Ru", "Ru", "Zr", "Zr", "Zr", "Zr", "Zr", "Ru", "Ru", "Ru", "Ru", "Ru", "Ru", "Ru", "Ru", "Ru", "Ru", "Ru", "Ru", "Ru", "Ru", "Ru", "Zr", "Zr", "Zr", "Zr", "Zr", "Ru", "Ru", "Ru", "Ru", "Ru", "Zr", "Zr", "Zr", "Zr", "Zr"], "cartesian_positions_angstrom": [[-9.684, -10.151, -14.945], [-7.615, -11.467, -14.895], [-5.454, -2.008, -14.86], [-7.646, -8.81, -14.818], [-7.628, -3.426, -14.819], [-3.453, -3.387, -14.731], [-3.537, -8.802, -14.856], [-3.498, -11.52, -14.835], [-7.652, -6.092, -14.836], [-3.487, -6.092, -14.783], [-5.462, -12.891, -14.718], [-5.526, -7.428, -14.481], [-9.669, -4.784, -14.354], [-7.653, -0.722, -14.697], [-3.406, -0.649, -14.73], [-9.741, -12.807, -13.443], [-9.846, -7.481, -13.253], [-5.623, -4.693, -13.194], [-5.512, -10.162, -13.208], [-1.234, -2.257, -13.106], [-11.077, -10.203, -12.685], [-7.211, -7.574, -12.504], [-6.86, -2.149, -12.595], [-7.008, -12.496, -12.576], [-3.05, -4.692, -12.405], [-4.142, -1.877, -12.321], [-8.494, -10.134, -12.329], [-4.356, -7.278, -12.011], [-8.508, -5.064, -11.923], [-4.117, -13.014, -11.943], [-2.15, -0.703, -11.197], [-5.929, -0.398, -11.19], [-4.291, -9.534, -10.997], [-2.158, -6.427, -10.836], [-6.296, -5.99, -10.846], [-8.287, -2.887, -10.781], [-7.642, -11.549, -10.447], [-5.608, -3.385, -10.225], [-6.836, -8.997, -10.144], [-2.609, -3.332, -10.068], [-10.404, -10.901, -10.083], [-4.054, -12.556, -9.485], [-6.239, -13.311, -8.137], [-10.383, -9.436, -7.911], [-6.217, -2.608, -7.843], [-2.092, -2.398, -7.8], [-6.287, -9.172, -7.687], [-6.51, -0.042, -7.813], [-10.419, -6.93, -8.099], [-6.251, -6.7, -7.382], [-4.129, -10.152, -6.654], [-4.333, -12.649, -6.426], [-8.357, -10.252, -6.597], [-8.423, -12.794, -6.763], [-8.365, -3.31, -6.662], [-8.488, -5.892, -6.702], [-4.122, -3.28, -6.604], [-4.017, -5.885, -6.712], [-8.341, -6.774, -4.214], [-8.341, -9.329, -4.214], [-4.17, -6.774, -4.214], [-4.17, -9.329, -4.214], [-8.341, -13.552, -4.214], [-4.17, -2.551, -4.214], [-4.17, -13.552, -4.214], [-8.341, -2.551, -4.214], [-10.426, -10.163, -3.01], [-10.426, -12.718, -3.01], [-6.256, -10.163, -3.01], [-6.256, -12.718, -3.01], [-6.256, -3.386, -3.01], [-6.256, -5.94, -3.01], [-2.085, -3.386, -3.01], [-2.085, -5.94, -3.01], [-6.256, -6.774, -0.602], [-6.256, -9.329, -0.602], [-2.085, -6.774, -0.602], [-10.426, -9.329, -0.602], [-6.256, -13.552, -0.602], [-2.085, -2.551, -0.602], [-10.426, -13.552, -0.602], [-6.256, -2.551, -0.602], [-8.341, -10.163, 0.602], [-8.341, -12.718, 0.602], [-4.17, -10.163, 0.602], [-4.17, -12.718, 0.602], [-4.17, -3.386, 0.602], [-4.17, -5.94, 0.602], [-8.341, -3.386, 0.602], [-8.341, -5.94, 0.602], [-4.17, -6.774, 3.01], [-4.17, -9.329, 3.01], [-8.341, -6.774, 3.01], [-8.341, -9.329, 3.01], [-4.17, -13.552, 3.01], [-8.341, -2.551, 3.01], [-8.341, -13.552, 3.01], [-4.17, -2.551, 3.01], [-6.256, -10.163, 4.214], [-6.256, -12.718, 4.214], [-10.426, -10.163, 4.214], [-10.426, -12.718, 4.214], [-2.085, -3.386, 4.214], [-2.085, -5.94, 4.214], [-6.256, -3.386, 4.214], [-6.256, -5.94, 4.214], [-2.144, -6.814, 6.564], [-10.417, -9.361, 6.661], [-6.194, -6.749, 6.638], [-6.14, -9.323, 6.641], [-10.505, -13.514, 6.67], [-6.313, -2.512, 6.584], [-6.189, -13.498, 6.664], [-2.063, -2.489, 6.571], [-4.174, -3.522, 7.56], [-4.13, -10.321, 7.867], [-8.346, -12.59, 7.675], [-4.127, -5.988, 7.739], [-8.262, -10.06, 7.778], [-8.391, -5.86, 7.763], [-8.376, -3.275, 7.851], [-4.184, -12.847, 8.135], [-4.196, -2.293, 9.778], [-8.763, -6.607, 10.068], [-8.281, -13.264, 10.136], [-7.788, -8.982, 10.241], [-3.765, -9.934, 10.412], [-8.364, -2.435, 10.322], [-4.794, -5.45, 10.744], [-4.328, -13.146, 10.931], [-9.728, -10.851, 11.236], [-6.087, -3.373, 11.19], [-5.233, -7.96, 11.284], [-2.581, -3.623, 11.287], [-6.763, -11.122, 11.621], [-7.879, -5.183, 12.083], [-2.133, -6.96, 12.191], [-6.09, -0.941, 12.251], [-2.327, -1.118, 12.456], [-8.129, -8.244, 12.883], [-4.021, -10.474, 12.976], [-8.544, -2.554, 13.132], [-4.25, -5.489, 13.214], [-8.344, -13.089, 13.275], [-5.473, -12.818, 13.544], [-9.862, -5.005, 13.54], [-5.76, -2.765, 13.747], [-9.641, -10.576, 13.87], [-5.658, -8.101, 13.898], [-11.199, -13.342, 14.347], [-2.677, -7.991, 14.433], [-3.02, -2.663, 14.393], [-7.056, -5.317, 14.45], [-6.87, -10.605, 14.62], [-0.69, -1.06, 15.621], [-9.074, -6.541, 15.823], [-7.039, -13.447, 15.85], [-9.126, -3.815, 15.912], [-4.905, -6.582, 15.955], [-2.913, -5.248, 15.883], [-4.98, -1.112, 15.901], [-11.183, -10.638, 15.932], [-9.045, -9.249, 16.058], [-4.98, -3.913, 15.971], [-7.118, -2.548, 16.018], [-4.877, -11.947, 16.0], [-9.041, -12.03, 15.99], [-7.07, -7.918, 16.054], [-4.85, -9.289, 16.043], [-7.021, -5.246, 17.543], [-2.81, -2.495, 17.468], [-11.184, -13.363, 17.483], [-6.968, -10.652, 17.67], [-2.79, -7.89, 17.53], [-5.551, -7.95, 18.15], [-9.775, -5.203, 18.056], [-5.569, -2.566, 18.104], [-5.59, -13.384, 18.048], [-9.732, -10.7, 18.132], [-4.173, -5.202, 18.734], [-8.349, -2.503, 18.706], [-8.347, -13.395, 18.676], [-4.125, -10.619, 18.737], [-8.338, -7.911, 18.753], [-8.289, -5.193, 20.267], [-4.116, -2.509, 20.293], [-12.447, -13.392, 20.238], [-8.264, -10.664, 20.307], [-4.092, -7.905, 20.302], [-6.266, -6.552, 20.288], [-2.103, -3.851, 20.253], [-6.251, -1.135, 20.284], [-6.238, -12.004, 20.223], [-10.412, -9.266, 20.273], [-6.258, -3.885, 20.299], [-2.096, -1.182, 20.281], [-10.425, -12.03, 20.299], [-6.236, -9.312, 20.307], [-2.082, -6.587, 20.284], [-4.16, -5.209, 21.874], [-8.342, -2.516, 21.849], [-8.324, -13.371, 21.834], [-4.16, -10.667, 21.852], [-8.33, -7.922, 21.858], [-5.567, -7.894, 22.438], [-9.759, -5.189, 22.446], [-5.597, -2.512, 22.472], [-5.568, -13.377, 22.428], [-9.741, -10.644, 22.451], [-6.981, -5.185, 23.057], [-2.807, -2.514, 23.08], [-11.143, -13.37, 23.033], [-6.982, -10.642, 23.019], [-2.806, -7.939, 23.012], [-4.878, -3.881, 24.651], [-0.719, -1.175, 24.611], [-9.038, -12.0, 24.592], [-4.915, -9.31, 24.575], [-9.055, -6.587, 24.586], [-4.901, -6.528, 24.581], [-9.038, -3.828, 24.626], [-4.873, -1.124, 24.625], [-4.91, -11.972, 24.582], [-9.052, -9.29, 24.611], [-2.847, -5.202, 24.675], [-7.011, -2.487, 24.712], [-7.039, -13.356, 24.619], [-11.223, -10.659, 24.612], [-7.056, -7.92, 24.569], [-7.0, -5.213, 26.209], [-2.828, -2.498, 26.231], [-11.132, -13.358, 26.145], [-6.984, -10.637, 26.168], [-2.825, -7.907, 26.087], [-5.609, -7.904, 26.726], [-9.696, -5.222, 26.813], [-5.506, -2.495, 26.863], [-5.584, -13.38, 26.78], [-9.718, -10.622, 26.769], [-4.182, -5.209, 27.358], [-8.322, -2.51, 27.395], [-8.336, -13.323, 27.462], [-4.145, -10.644, 27.256], [-8.367, -7.919, 27.36]]}}], "notes_on_the_results": {"notes": ["in cell 1 the two interfaces together are rich in the semiconductor's anions, as the search could choose among a face's endings and add atoms; a real contact with fewer to draw on could have another barrier", "at electron barriers under 0.18 eV the Fermi level is inside r²SCAN's own conduction band, whose electrons may hold the barrier up", "the search could add or remove atoms at the chemical potentials given, as if from a reservoir, and the interface energy includes what that gained; had the two crystals been their only source, with pure elements left over, the same cells would give 0.90 J/m², or less if those elements reacted in turn", "the calculated gap is 0.2 to 0.4 eV narrower than the measured one"]}, "run_times": ["structure search with the learned potential PET-MAD (244 atoms): 1,013 s on 16 vCPUs (Intel Xeon).", "r²SCAN relaxation in our DFT code (244 atoms): 1,742 s on 60 vCPUs (Intel Xeon).", "r²SCAN single point in our DFT code (244 atoms): 874 s on 60 vCPUs (AMD EPYC)."]}